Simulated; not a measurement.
{"formula": "TlCrAsO6", "space_group": "C2", "property": "electric field gradients and quadrupole couplings", "method": {"name": "r²SCAN", "program": "dft", "known_error": "In our tests on 74 crystals, none a known magnet or with a U, 83 quadrupole couplings lay typically 10% from the measured ones, but small ones can be far off, and in four salts with nearly degenerate d orbitals Fe's Mössbauer splittings were mostly 1.6 to 3 times too large."}, "notes": ["The gradients are for atoms at rest. Vzz is the tensor's principal value of largest size. A coupling is the size of eQVzz/h, for the isotope's tabulated quadrupole moment Q (Stone, IAEA, INDC(NDS)-0833, 2021). A site's number counts its element's sites in the structure's order.", "Spin–orbit coupling is left out, which can move the gradients at and beside Tl. In our tests it moved some heavy elements' by next to nothing, and Bi's in Bi₂Se₃ by over half.", "We haven't compared a gradient at Tl with measurement, so the known error doesn't cover it.", "The gradients are those of the magnetic state, whose order, uneven filling of the orbitals or slight distortion can give a site a gradient or an asymmetry that the structure's symmetry forbids. Where it makes a site's atoms differ, the largest is given. An NQR line leaves out the hyperfine field of that order, which would split it.", "The remaining notes are on the crystal's structure and ground state.", "r²SCAN can choose the wrong magnetic order, or give one to a crystal that really has none."], "caution": "The crystal's structure or ground state is in some doubt; see the notes after the results.", "structure": {"cell": {"a": 4.994, "b": 8.506, "c": 4.719, "beta": 91.5}, "sites": [["Tl", "2a", 0, 0, 0], ["Cr", "2b", 0, 0.6708, 0.5], ["As", "2b", 0, 0.3283, 0.5], ["O", "4c", 0.1309, 0.4904, 0.713], ["O", "4c", 0.1794, 0.1857, 0.7188], ["O", "4c", 0.1943, 0.8094, 0.7169]], "relaxed_in": "r²SCAN", "starting_structure": "a calculated one from the Alexandria database"}, "values": {"sites": {"Tl": {"Vzz_1e21_V_per_m2": -7.15, "asymmetry": 0.56}, "Cr": {"Vzz_1e21_V_per_m2": -7.09, "asymmetry": 0.02, "isotope": "53Cr", "quadrupole_coupling_size_MHz": 25.7, "highest_NQR_line_MHz": 12.9}, "As": {"Vzz_1e21_V_per_m2": 5.61, "asymmetry": 0.12, "Vzz_axis": "towards a neighbouring O", "isotope": "75As", "quadrupole_coupling_size_MHz": 42.2, "highest_NQR_line_MHz": 21.1}, "O1": {"Vzz_1e21_V_per_m2": -10.8, "asymmetry": 0.7, "isotope": "17O", "quadrupole_coupling_size_MHz": 6.71, "highest_NQR_line_MHz": 1.87}, "O2": {"Vzz_1e21_V_per_m2": -11.0, "asymmetry": 0.69, "isotope": "17O", "quadrupole_coupling_size_MHz": 6.82, "highest_NQR_line_MHz": 1.9}, "O3": {"Vzz_1e21_V_per_m2": -7.11, "asymmetry": 0.68, "isotope": "17O", "quadrupole_coupling_size_MHz": 4.4, "highest_NQR_line_MHz": 1.23}}}, "ground_state": {"method": "r²SCAN", "program": "dft", "energy_above_hull_meV_per_atom": 35, "magnetic_order": "ferromagnetic", "kind_of_order_is_decided_in_this_method": false}, "notes_on_the_results": {"notes": ["By Löwdin's projections, As's p orbital along the axis of Vzz holds 0.66 electrons, and the two across it 0.66 each on average. These counts move charge from anions to cations, so they compare only between sites with like neighbours, and to about 0.03 electron. In our tests an imbalance of under 0.2 electron followed the gradient poorly.", "The remaining notes are on the crystal's structure and ground state.", "The magnetic order is undecided, since the lowest states are too close to rank with confidence.", "The gap depends on the order: in r²SCAN and on the same k-points, another state, with opposed spins and no net moment, has a gap that is 0.24 eV wider.", "Without a U, the gap in r²SCAN of a compound with moments on an open d shell can be several times too narrow."]}, "run_times": {"this_property": ["r²SCAN single point with electric field gradients (9 atoms, 384 k-points, spin-polarised): 15 s on 16 vCPUs (AMD EPYC).", "r²SCAN single point (9 atoms, 384 k-points, spin-polarised): 25 s on 16 vCPUs (Intel Xeon).", "Together these used 11 vCPU-minutes."]}}